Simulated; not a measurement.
{"material": "amorphous Al₀.₈Ge₀.₂O₁.₆ on GaN", "family": "amorphous insulators on GaN and silicon carbide", "design": {"channel": "GaN", "host": "Al", "guest": "Ge", "share": 0.2, "nitrogen": 0}, "what": "one cell of amorphous Al₀.₈Ge₀.₂O₁.₆", "formula": "Al36Ge9O72", "method": "Quenched from the melt with the learned potential PET-MAD, which also gave the vibrations, and relaxed with its cell in r²SCAN (our DFT code). The gap with vibrations is from one snapshot, so its difference from the gap at rest is noisy. A gap is at Γ. It passes over one filled level for every 20 anions, and up to as many empty ones that are spread over fewer than ten atoms. Our DFT code is version 0.2.0, and VASP is version 6.6.1, in our patched build r10. PET-MAD gives forces in two ways, as the gradient of its energy and by a quicker direct prediction, which needn't agree with it. This cell was quenched with the gradient, and the glasses in the method's own check against measurements with the direct forces. The optical permittivity is from r²SCAN in VASP.", "check_against_measurements": {"summary": "Barriers for holes were compared with 18 photoemission values from three groups, mostly of simple oxides on GaN. A change of insulator within one group's values was 0.63 eV off, against 1.03 eV for predicting no change, but among the metal oxides alone it was hardly better than predicting no change. Barriers for electrons failed the same check (1.6 eV off, no better than no change), and oxynitrides, the interface's own dipole and the other properties are unchecked.", "properties": {"barrier for holes": {"bar": "missed, with an error in a change of 0.63 eV, where 0.5 was allowed and predicting no change gives 1.03", "least_change_taken_as_resolved": "0.65 eV"}}, "failed": {"barrier for electrons": "an error in a change of 1.63 eV, against a bar of 0.50 and 1.60 for predicting no change"}}, "known_limit": "Against 12 measured cases on GaN and SiC, ten of this method's conduction edges were within about 0.8 eV, as often high as low. MgO's was about 3 eV too low, and that of an oxide of Al and Ti 1.5 eV too high. So a change in the barrier for electrons between insulators was no better than predicting none.", "caveats": ["By our own rule, a cell is partly crystallised if its cations' strongest Bragg peak is over half a perfect crystal's. Glassy ones have 0.15 to 0.4 of it, and some lie between.", "The hybrid's gaps of these glasses can miss those of real films by about 2 eV either way. Silica's is 9.9 eV against a measured 8.9 (Afanas'ev and Stesmans, 2000), and MgO's barriers on GaN are 2.3 eV for holes and 0.1 for electrons, against a measured 1.2 and 2.8 (Supardan and colleagues, 2019)."], "quench_ps": 13.8, "partly_crystallised": false, "density_g_cm3": 3.088, "optical_permittivity_zz": 2.605, "gap_ev": {"r2scan": 3.984, "hse06": 5.111, "dielectric_dependent_pbe0": 7.243, "dielectric_dependent_pbe0_with_vibrations": 6.901}, "cations": {"Al": {"anions_around": 4.306, "median_bond_angstrom": 1.804}, "Ge": {"anions_around": 4.0, "median_bond_angstrom": 1.751}}, "largest_force_left_ev_angstrom": 0.02, "structure_from_learned_potential": {"lattice_angstrom": [[11.428, 0.0, 0.0], [0.0, 11.428, 0.0], [0.0, 0.0, 11.428]], "sites_fractional": [["Al", 0.8786, 0.0392, 0.9143], ["O", 0.8313, 0.8954, 0.8809], ["Al", 0.1867, 0.1706, 0.5324], ["O", 0.3114, 0.8184, 0.6311], ["O", 0.0785, 0.1134, 0.2244], ["O", 0.5148, 0.6196, 0.7484], ["O", 0.3331, 0.5058, 0.2082], ["Al", 0.6664, 0.0634, 0.6297], ["O", 0.4058, 0.4906, 0.9249], ["Al", 0.2464, 0.7157, 0.0186], ["O", 0.5086, 0.3656, 0.5075], ["O", 0.7246, 0.9633, 0.5284], ["O", 0.6947, 0.4402, 0.6685], ["O", 0.681, 0.7135, 0.9176], ["Al", 0.0338, 0.8656, 0.0754], ["O", 0.1998, 0.2794, 0.6667], ["O", 0.8085, 0.814, 0.3908], ["O", 0.3289, 0.7293, 0.3873], ["O", 0.0052, 0.8731, 0.2334], ["O", 0.1656, 0.324, 0.1834], ["O", 0.0011, 0.1001, 0.8324], ["O", 0.7217, 0.7832, 0.683], ["O", 0.9732, 0.0052, 0.0358], ["O", 0.1776, 0.8468, 0.0451], ["O", 0.6522, 0.9257, 0.0513], ["Al", 0.7808, 0.7987, 0.9963], ["Ge", 0.3789, 0.5815, 0.81], ["O", 0.0068, 0.2549, 0.0269], ["Al", 0.3415, 0.2269, 0.7149], ["Al", 0.0272, 0.9465, 0.5421], ["Ge", 0.1227, 0.031, 0.7703], ["O", 0.2741, 0.0753, 0.7862], ["Al", 0.4608, 0.8752, 0.614], ["O", 0.7478, 0.1183, 0.9606], ["O", 0.1263, 0.8847, 0.7984], ["O", 0.3931, 0.7049, 0.0683], ["Al", 0.1738, 0.2171, 0.3082], ["Al", 0.2094, 0.7737, 0.7364], ["O", 0.5695, 0.5029, 0.116], ["O", 0.0807, 0.4238, 0.827], ["O", 0.9536, 0.0174, 0.4232], ["Al", 0.8244, 0.2166, 0.7129], ["Al", 0.0803, 0.9903, 0.3272], ["O", 0.5944, 0.3082, 0.9515], ["Al", 0.6125, 0.5049, 0.2699], ["O", 0.8931, 0.5878, 0.664], ["O", 0.5235, 0.1462, 0.3893], ["O", 0.081, 0.4643, 0.5813], ["Al", 0.6436, 0.1422, 0.2882], ["O", 0.328, 0.2769, 0.3151], ["Al", 0.9978, 0.6136, 0.0722], ["O", 0.7202, 0.0035, 0.2801], ["O", 0.4689, 0.0693, 0.9471], ["Al", 0.9758, 0.3613, 0.9115], ["Al", 0.8104, 0.9705, 0.4035], ["Al", 0.8263, 0.8934, 0.7254], ["Al", 0.7411, 0.2737, 0.9665], ["Al", 0.7991, 0.3399, 0.2537], ["Al", 0.4753, 0.7558, 0.3717], ["O", 0.8428, 0.3014, 0.8516], ["O", 0.7713, 0.7856, 0.1632], ["Al", 0.4371, 0.0733, 0.4932], ["Al", 0.2691, 0.8323, 0.476], ["Al", 0.4486, 0.3443, 0.9094], ["O", 0.3422, 0.17, 0.5647], ["O", 0.4734, 0.31, 0.7423], ["O", 0.5141, 0.8556, 0.7608], ["O", 0.9618, 0.4664, 0.03], ["O", 0.9363, 0.7498, 0.0221], ["O", 0.5901, 0.1595, 0.1445], ["O", 0.5506, 0.7881, 0.5086], ["O", 0.3216, 0.259, 0.8752], ["O", 0.7913, 0.0534, 0.7308], ["O", 0.1033, 0.2742, 0.4416], ["O", 0.5587, 0.356, 0.2737], ["O", 0.1454, 0.6091, 0.0554], ["O", 0.2167, 0.0954, 0.0303], ["Al", 0.0292, 0.3687, 0.1346], ["O", 0.7584, 0.4876, 0.2936], ["Ge", 0.6556, 0.8832, 0.1996], ["Ge", 0.3269, 0.1153, 0.9341], ["Ge", 0.1666, 0.4243, 0.7057], ["O", 0.5252, 0.629, 0.2893], ["O", 0.9378, 0.2553, 0.6277], ["Ge", 0.017, 0.6136, 0.5766], ["Ge", 0.4415, 0.5896, 0.1486], ["O", 0.8748, 0.4355, 0.4756], ["O", 0.2812, 0.6973, 0.854], ["O", 0.9394, 0.8703, 0.6325], ["O", 0.9838, 0.6319, 0.4297], ["O", 0.7461, 0.329, 0.1092], ["O", 0.1112, 0.0568, 0.6163], ["O", 0.1968, 0.0865, 0.3966], ["O", 0.6816, 0.2163, 0.6427], ["O", 0.7619, 0.2213, 0.3359], ["Al", 0.0732, 0.1203, 0.0714], ["Al", 0.8961, 0.7657, 0.2694], ["O", 0.5195, 0.0288, 0.6181], ["O", 0.1229, 0.6875, 0.6473], ["Ge", 0.6049, 0.7398, 0.7895], ["O", 0.72, 0.6249, 0.4913], ["Al", 0.6038, 0.0699, 0.0185], ["O", 0.4151, 0.3133, 0.0743], ["Al", 0.9909, 0.3429, 0.5213], ["Al", 0.7062, 0.7776, 0.5194], ["Al", 0.5685, 0.3265, 0.1133], ["Al", 0.4666, 0.2955, 0.384], ["O", 0.9383, 0.625, 0.2188], ["O", 0.384, 0.9366, 0.4717], ["O", 0.1255, 0.8784, 0.445], ["O", 0.9495, 0.3863, 0.2633], ["Al", 0.9063, 0.5255, 0.3392], ["Ge", 0.7827, 0.5201, 0.5789], ["O", 0.5282, 0.8605, 0.2699], ["Al", 0.5821, 0.3411, 0.6353], ["Al", 0.3159, 0.3604, 0.1808], ["O", 0.2956, 0.5044, 0.704]]}, "structure_after_r2scan": {"lattice_angstrom": [[11.193, -0.146, 0.05], [-0.146, 11.82, -0.206], [0.05, -0.206, 11.293]], "sites_fractional": [["Al", 0.8713, 0.0366, 0.9038], ["O", 0.8246, 0.8941, 0.8686], ["Al", 0.1823, 0.1722, 0.5309], ["O", 0.3133, 0.8244, 0.6296], ["O", 0.0693, 0.1125, 0.221], ["O", 0.5113, 0.6289, 0.7404], ["O", 0.329, 0.502, 0.2038], ["Al", 0.6645, 0.0673, 0.6436], ["O", 0.4136, 0.492, 0.9233], ["Al", 0.2539, 0.7217, 0.0223], ["O", 0.5138, 0.3587, 0.5134], ["O", 0.7359, 0.9632, 0.5543], ["O", 0.6954, 0.4368, 0.6794], ["O", 0.6779, 0.715, 0.9131], ["Al", 0.0384, 0.8691, 0.0664], ["O", 0.1995, 0.2809, 0.6643], ["O", 0.7993, 0.8072, 0.3902], ["O", 0.3224, 0.7252, 0.3879], ["O", 0.0017, 0.876, 0.2254], ["O", 0.1651, 0.3187, 0.1857], ["O", 0.0071, 0.1002, 0.8373], ["O", 0.7278, 0.7713, 0.6733], ["O", 0.968, 0.9996, 0.0282], ["O", 0.1867, 0.8499, 0.046], ["O", 0.6309, 0.9378, 0.0515], ["Al", 0.7922, 0.7933, 0.9814], ["Ge", 0.3809, 0.5813, 0.8122], ["O", 0.0024, 0.257, 0.0293], ["Al", 0.3377, 0.2258, 0.7163], ["Al", 0.0295, 0.947, 0.5376], ["Ge", 0.1254, 0.0295, 0.7688], ["O", 0.2767, 0.0842, 0.783], ["Al", 0.4653, 0.8794, 0.6081], ["O", 0.7479, 0.1201, 0.9655], ["O", 0.1371, 0.8907, 0.8028], ["O", 0.4013, 0.698, 0.0705], ["Al", 0.1705, 0.2135, 0.3048], ["Al", 0.2158, 0.7775, 0.7411], ["O", 0.5713, 0.4959, 0.1168], ["O", 0.0853, 0.4246, 0.83], ["O", 0.9479, 0.0093, 0.4222], ["Al", 0.8304, 0.218, 0.7163], ["Al", 0.0763, 0.9923, 0.3206], ["O", 0.5968, 0.3063, 0.9523], ["Al", 0.6092, 0.5034, 0.2736], ["O", 0.8929, 0.5858, 0.6701], ["O", 0.5227, 0.1463, 0.3891], ["O", 0.0822, 0.4621, 0.5823], ["Al", 0.648, 0.1401, 0.2904], ["O", 0.328, 0.2754, 0.3168], ["Al", 0.0002, 0.6149, 0.074], ["O", 0.7105, 0.9993, 0.2924], ["O", 0.4666, 0.082, 0.9415], ["Al", 0.9801, 0.3615, 0.9156], ["Al", 0.8009, 0.9593, 0.414], ["Al", 0.8174, 0.899, 0.7065], ["Al", 0.7444, 0.2705, 0.9702], ["Al", 0.7985, 0.3444, 0.2608], ["Al", 0.471, 0.7486, 0.3661], ["O", 0.846, 0.3015, 0.854], ["O", 0.7681, 0.8006, 0.1493], ["Al", 0.4338, 0.0715, 0.4911], ["Al", 0.2679, 0.8334, 0.4722], ["Al", 0.4496, 0.3468, 0.911], ["O", 0.3407, 0.168, 0.5633], ["O", 0.4731, 0.3059, 0.7465], ["O", 0.5309, 0.864, 0.7524], ["O", 0.9705, 0.4664, 0.036], ["O", 0.9419, 0.7467, 0.0152], ["O", 0.5885, 0.1635, 0.1496], ["O", 0.5515, 0.7856, 0.5025], ["O", 0.3136, 0.2659, 0.8792], ["O", 0.7949, 0.0615, 0.7439], ["O", 0.1012, 0.2708, 0.4398], ["O", 0.5557, 0.3588, 0.2775], ["O", 0.1499, 0.6197, 0.0593], ["O", 0.2101, 0.0985, 0.0288], ["Al", 0.0315, 0.37, 0.1383], ["O", 0.7577, 0.488, 0.2952], ["Ge", 0.6453, 0.8881, 0.1913], ["Ge", 0.3237, 0.128, 0.9352], ["Ge", 0.1695, 0.4217, 0.7043], ["O", 0.5241, 0.6241, 0.2895], ["O", 0.9412, 0.2574, 0.6251], ["Ge", 0.0222, 0.6074, 0.5838], ["Ge", 0.4421, 0.5814, 0.1428], ["O", 0.8719, 0.4337, 0.4776], ["O", 0.2883, 0.6994, 0.8557], ["O", 0.9485, 0.875, 0.6361], ["O", 0.9894, 0.6267, 0.4372], ["O", 0.7476, 0.3291, 0.114], ["O", 0.1113, 0.0579, 0.6147], ["O", 0.1937, 0.0885, 0.3913], ["O", 0.6842, 0.2146, 0.6497], ["O", 0.7656, 0.2251, 0.3357], ["Al", 0.0618, 0.1216, 0.0657], ["Al", 0.8868, 0.7728, 0.2564], ["O", 0.5174, 0.0312, 0.6164], ["O", 0.1267, 0.6844, 0.6583], ["Ge", 0.6071, 0.7435, 0.7826], ["O", 0.7134, 0.6058, 0.4932], ["Al", 0.5987, 0.0764, 0.0201], ["O", 0.4148, 0.3129, 0.0749], ["Al", 0.9889, 0.3436, 0.517], ["Al", 0.7028, 0.7508, 0.5147], ["Al", 0.5708, 0.3246, 0.1164], ["Al", 0.4682, 0.2905, 0.3879], ["O", 0.9298, 0.6333, 0.2196], ["O", 0.387, 0.935, 0.4657], ["O", 0.1275, 0.8834, 0.4363], ["O", 0.9524, 0.3962, 0.2682], ["Al", 0.9062, 0.5325, 0.3408], ["Ge", 0.7816, 0.5132, 0.5852], ["O", 0.5214, 0.8475, 0.2636], ["Al", 0.5856, 0.335, 0.6412], ["Al", 0.3175, 0.3585, 0.187], ["O", 0.3, 0.5029, 0.7026]]}, "run_times": ["r²SCAN and HSE06 on the channel's crystal in our DFT code (4 atoms): 11 s on 16 vCPUs (Intel Xeon).", "melt and quench of the insulator on the channel with PET-MAD, 10 runs (307 atoms): 769 to 2,313 s each on 16 vCPUs (AMD EPYC, Intel Xeon).", "r²SCAN relaxation of the stack in our DFT code, 10 runs (397 atoms): 311 to 1,126 s each on 16 vCPUs (AMD EPYC, Intel Xeon).", "melt, quench and vibrations of the glass with PET-MAD, on its energy's gradient, 6 runs (117 atoms): 3,536 to 3,741 s each on 4 vCPUs (AMD EPYC).", "r²SCAN relaxation of the glass in our DFT code, 6 runs (117 atoms): 115 to 601 s each on 16 vCPUs (AMD EPYC, Intel Xeon).", "levels of the glass in our DFT code, once with HSE06 and twice with dielectric-dependent PBE0, 6 runs (117 atoms): 158 to 299 s each on 16 vCPUs (AMD EPYC, Intel Xeon)."]}